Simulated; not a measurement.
{"material": "amorphous SiO₂/largely crystalline HfO₂ with an oxide layer of 50% C and 50% Dy", "family": "dipole layers between amorphous silica and largely crystalline hafnia", "design": {"dopant": "Dy", "codopant": "C", "share": 50}, "added_cations_1e14_per_cm2": {"C": 3.63, "Dy": 3.63}, "method": "Learned potentials made this structure. NEP89 quenched the two films, and PET-MAD relaxed them, and then, with every mass set to 25 u, melted the middle of the stack at 5000 K, held it at 3200 K for 4.5 ps, cooled it to 1400 K in 9 ps and then to 100 K, and relaxed it. r²SCAN in our DFT code at 500 eV (PAW, Γ point, dipole correction) then relaxed it for up to 12 steps, towards 0.12 eV/Å. Atoms tagged 0 stayed where the potentials put them, and those tagged 2 moved as one body. The undoped stacks' and crystalline oxides' values were calculated beforehand in our DFT code, with the same PAW files. A threshold shift is the vacuum step of a blank, which is the same stack with a layer of HfO₂, less this stack's. The learned potential is poor for open 4f shells, so it melted Y in place of Dy, and only the DFT relaxation tells the two apart. There Dy is trivalent, with its 4f electrons held in the core, so their levels are left out of the gap. In trials with C alone, no chain of bonds joined the silica to the hafnia in 12 of 16 cells. The shift of such a cell is that of two separate faces with the oxide between them, and not of a bonded gate stack. About half of the carbon was free CO₂.", "check_against_measurements": "This method missed its check: for six elements, differences between mean shifts were 0.32 V off, where 0.25 was allowed and predicting no change gives 0.44. That supports a large change's direction, and not its size. The other quantities are unchecked. No measured shift was compared for C. Measured with Dy alone, in other stacks: about −0.25 V from a 1 nm cap, of which an unknown share reached the interface (Van Elshocht et al., Journal of Vacuum Science and Technology B 27, 209, 2009).", "limits": "There is no silicon channel, gate metal or fixed charge, and the layer was put at the interface by hand. The potentials have no explicit long-range electrostatics. PET-MAD's energies favour large dipoles more than r²SCAN's do, so it probably exaggerates differences between layers. The slab's free faces can set its gap. The melt's height is fixed by an assumed volume for each oxide, which the added thickness mostly repeats.", "note": "This is one small glass. Its step scatters from glass to glass by 0.6 to 1.2 V, depending on the layer, so only the mean of many is a prediction. A state's shares are as our DFT code divides it among the atoms, and another division would give other shares.", "caution": "Some of these results are doubtful; see the notes after them.", "zero_of_the_shifts": "The blank only adds HfO₂ to HfO₂, which should shift nothing, yet its vacuum step lies 0.26 ± 0.05 V from that of the stack with no layer, for an unknown cause. So the zero of these shifts is unsure by about that much, and those from the blank were mostly more negative than the measured ones.", "threshold_shift_of_all_cells_V": {"mean": -0.302, "standard_error": 0.087, "cells": 124, "mean_from_the_stack_with_no_layer": -0.033}, "r2SCAN": {"vacuum_step_hafnia_less_silica_eV": -3.184, "slab_gap_eV": 2.974, "highest_filled_state_shares": {"O": 0.95, "Si": 0.03, "Hf": 0.0, "C": 0.0, "Dy": 0.01}, "lowest_empty_state_shares": {"O": 0.4, "Si": 0.0, "Hf": 0.6, "C": 0.0, "Dy": 0.0}, "threshold_shift_V": 2.081, "largest_force_left_eV_per_angstrom": 0.841, "dopants": {"C": {"effective_coordination_number": 2.72, "oxygen_bond_angstrom": 1.247, "share_of_its_oxygens_on_Si": 0.18, "share_of_its_oxygens_on_Hf": 0.27}, "Dy": {"effective_coordination_number": 5.03, "oxygen_bond_angstrom": 2.244, "share_of_its_oxygens_on_Si": 0.4, "share_of_its_oxygens_on_Hf": 0.4}}, "Si_O_Si_bridges": 43, "oxygens_on_one_Si": 10, "O_O_bonds": 0}, "structure_from_the_learned_potentials": {"cell_angstrom": [10.5, 10.5, 30.0], "elements": "O Si O Si O O Si Si O Si O Si O O O O Si O O O O Si Si O O O Si O O O O O Si O O O O Si O O O O Si O O Si Si Si O O O Si O O Si O O O O O O Si Si O O O O O Si Si Si Si O O O O O Hf O Hf O Hf O O O O Hf O O O Hf O O O Hf Hf O O O O O Hf O O O Hf O O O O O Hf Hf Hf Hf Hf Hf O O Hf O O O O Hf Hf O Hf O O Hf O Hf O O O O Hf Hf Hf O O O O C Dy O O O O O O C O O C O Dy O Dy O C O Dy O O", "tags": "1100011110000011101010000110011010101000100101000000110010011111111111001212111211112212122112111112212212221221121221222122121222221111221212111111111111111111111111", "positions_angstrom": [[2.704, 10.425, 13.529], [6.26, 3.982, 11.016], [5.775, 4.204, 5.683], [0.482, 7.724, 6.327], [7.397, 4.171, 7.693], [2.693, 2.099, 12.099], [6.998, 0.205, 11.682], [1.68, 1.114, 17.1], [6.865, 9.587, 12.921], [7.151, 4.893, 6.247], [1.87, 5.605, 8.562], [2.647, 4.184, 8.572], [4.549, 8.046, 6.585], [10.038, 4.964, 7.558], [6.752, 2.992, 9.772], [6.091, 5.591, 10.774], [5.91, 6.979, 10.013], [0.224, 9.252, 5.782], [7.378, 7.723, 9.957], [6.677, 8.81, 7.698], [7.107, 3.762, 12.34], [1.114, 0.074, 6.235], [10.056, 5.0, 5.927], [2.691, 8.866, 8.488], [0.391, 0.531, 7.603], [2.789, 3.337, 9.893], [3.076, 3.546, 11.44], [0.072, 7.45, 7.902], [1.223, 1.496, 5.454], [0.09, 5.96, 10.216], [0.679, 0.414, 11.927], [8.544, 4.627, 5.423], [3.141, 8.61, 10.091], [0.797, 4.043, 5.447], [2.288, 4.953, 11.734], [3.434, 2.932, 5.738], [6.955, 10.195, 10.113], [5.918, 7.465, 7.216], [4.088, 4.281, 7.837], [10.306, 6.548, 5.445], [2.642, 0.079, 16.23], [8.363, 1.619, 7.788], [0.286, 5.98, 8.583], [10.318, 2.876, 11.901], [2.669, 10.062, 6.288], [6.497, 10.156, 14.399], [9.507, 0.617, 8.411], [7.537, 9.067, 9.043], [5.611, 6.534, 8.508], [2.092, 7.518, 6.275], [8.942, 9.605, 8.515], [4.738, 3.371, 6.641], [7.963, 8.382, 17.401], [9.918, 1.314, 9.806], [7.131, 2.637, 8.178], [1.788, 3.089, 7.7], [0.837, 6.733, 12.808], [5.706, 2.26, 7.411], [6.842, 6.506, 6.279], [6.971, 1.164, 14.753], [5.828, 1.216, 12.067], [9.935, 1.313, 11.41], [3.534, 0.298, 14.864], [4.685, 8.038, 10.348], [4.697, 3.659, 11.611], [2.178, 7.467, 10.68], [8.522, 0.763, 11.909], [2.949, 10.032, 10.9], [2.297, 0.495, 12.063], [1.291, 6.276, 11.359], [1.808, 2.898, 6.063], [3.081, 8.616, 6.922], [2.229, 2.536, 20.312], [1.997, 8.89, 24.573], [5.279, 2.432, 20.012], [5.497, 8.887, 24.569], [4.144, 8.061, 19.678], [0.198, 6.728, 20.422], [7.725, 3.009, 19.61], [3.748, 2.49, 24.136], [2.613, 2.366, 17.638], [3.773, 1.243, 20.437], [4.936, 9.96, 14.82], [3.302, 7.288, 15.579], [3.75, 3.96, 22.745], [7.25, 3.958, 22.754], [3.555, 3.528, 16.029], [2.006, 6.446, 24.518], [1.952, 7.705, 20.655], [0.247, 3.962, 22.757], [7.247, 2.485, 24.14], [0.126, 8.485, 19.058], [5.472, 0.021, 20.949], [8.997, 6.446, 24.525], [3.587, 6.337, 20.482], [0.54, 1.39, 20.318], [8.979, 7.852, 20.761], [0.237, 5.523, 18.775], [1.858, 5.23, 20.867], [2.001, 3.638, 24.565], [7.252, 1.233, 22.554], [5.394, 9.24, 18.696], [3.756, 6.488, 22.559], [0.24, 1.236, 22.559], [2.02, 4.687, 16.745], [5.5, 5.077, 23.042], [0.245, 9.208, 22.76], [7.25, 6.486, 22.563], [10.098, 6.472, 15.523], [3.746, 9.208, 22.753], [8.996, 3.637, 24.573], [9.032, 4.275, 18.72], [1.813, 4.132, 18.704], [3.749, 7.739, 24.146], [2.131, 9.081, 19.199], [0.247, 7.741, 24.153], [8.998, 5.078, 23.049], [0.486, 1.627, 16.218], [5.499, 1.194, 24.505], [7.248, 7.738, 24.15], [3.746, 1.233, 22.554], [9.077, 0.33, 20.571], [7.25, 9.205, 22.755], [5.499, 6.444, 24.519], [8.707, 9.186, 19.261], [0.246, 2.49, 24.143], [7.049, 0.112, 18.784], [5.498, 10.322, 23.036], [0.25, 6.488, 22.568], [8.996, 8.889, 24.577], [1.996, 10.325, 23.042], [5.495, 3.636, 24.566], [7.368, 6.516, 20.51], [6.842, 8.259, 19.709], [8.667, 3.671, 16.962], [9.046, 5.301, 20.896], [1.996, 1.198, 24.51], [8.996, 10.325, 23.043], [7.043, 1.341, 20.367], [2.001, 5.078, 23.043], [4.696, 8.268, 17.037], [8.994, 1.195, 24.516], [3.655, 4.995, 18.973], [5.53, 5.547, 20.859], [9.04, 6.331, 15.04], [5.75, 4.167, 18.735], [5.321, 3.764, 16.725], [8.839, 10.253, 16.688], [9.373, 2.515, 13.857], [0.039, 2.919, 19.166], [1.112, 0.391, 18.513], [1.993, 10.471, 20.901], [8.067, 9.275, 16.497], [3.555, 4.466, 14.331], [7.434, 5.601, 18.748], [10.22, 3.184, 13.206], [7.995, 6.194, 14.59], [8.917, 1.905, 15.845], [3.949, 1.859, 14.887], [1.807, 5.732, 14.472], [3.782, 10.474, 18.861], [3.5, 7.844, 16.67], [7.349, 9.111, 15.423], [5.707, 2.722, 13.556], [0.439, 4.068, 13.702], [2.514, 8.03, 17.504]]}, "structure_after_r2SCAN": {"cell_angstrom": [10.5, 10.5, 30.0], "elements": "O Si O Si O O Si Si O Si O Si O O O O Si O O O O Si Si O O O Si O O O O O Si O O O O Si O O O O Si O O Si Si Si O O O Si O O Si O O O O O O Si Si O O O O O Si Si Si Si O O O O O Hf O Hf O Hf O O O O Hf O O O Hf O O O Hf Hf O O O O O Hf O O O Hf O O O O O Hf Hf Hf Hf Hf Hf O O Hf O O O O Hf Hf O Hf O O Hf O Hf O O O O Hf Hf Hf O O O O C Dy O O O O O O C O O C O Dy O Dy O C O Dy O O", "tags": "1100011110000011101010000110011010101000100101000000110010011111111111001212111211112212122112111112212212221221121221222122121222221111221212111111111111111111111111", "positions_angstrom": [[2.668, 10.081, 13.246], [6.239, 3.937, 11.013], [5.775, 4.204, 5.683], [0.482, 7.724, 6.327], [7.397, 4.171, 7.693], [2.61, 1.974, 11.986], [6.97, 0.023, 11.605], [1.705, 0.408, 16.687], [6.834, 9.211, 12.605], [7.151, 4.893, 6.247], [1.87, 5.605, 8.562], [2.647, 4.184, 8.572], [4.549, 8.046, 6.585], [10.038, 4.964, 7.558], [6.746, 2.964, 9.767], [6.06, 5.554, 10.785], [5.907, 6.952, 10.019], [0.224, 9.252, 5.782], [7.364, 7.73, 9.971], [6.677, 8.81, 7.698], [7.139, 3.672, 12.298], [1.114, 0.074, 6.235], [10.056, 5.0, 5.927], [2.691, 8.866, 8.488], [0.391, 0.531, 7.603], [2.8, 3.497, 9.986], [3.088, 3.508, 11.581], [0.072, 7.45, 7.902], [1.223, 1.496, 5.454], [0.059, 5.932, 10.206], [0.629, 0.29, 11.864], [8.544, 4.627, 5.423], [3.134, 8.555, 10.052], [0.797, 4.043, 5.447], [2.21, 4.936, 11.878], [3.434, 2.932, 5.738], [6.916, 10.228, 10.011], [5.918, 7.465, 7.216], [4.088, 4.281, 7.837], [10.306, 6.548, 5.445], [2.682, -0.604, 15.854], [8.363, 1.619, 7.788], [0.286, 5.98, 8.583], [10.054, 2.696, 12.059], [2.669, 10.062, 6.288], [6.472, 9.57, 14.135], [9.507, 0.617, 8.411], [7.537, 9.067, 9.043], [5.611, 6.534, 8.508], [2.092, 7.518, 6.275], [8.942, 9.605, 8.515], [4.738, 3.371, 6.641], [8.005, 7.527, 16.913], [9.857, 1.311, 9.826], [7.131, 2.637, 8.178], [1.788, 3.089, 7.7], [0.695, 6.671, 12.782], [5.706, 2.26, 7.411], [6.842, 6.506, 6.279], [6.96, 0.513, 14.66], [5.839, 1.007, 12.099], [9.859, 1.162, 11.411], [3.59, -0.253, 14.533], [4.664, 7.991, 10.36], [4.729, 3.54, 11.65], [2.159, 7.44, 10.699], [8.501, 0.516, 11.942], [2.934, 10.028, 10.719], [2.254, 0.39, 11.904], [1.232, 6.266, 11.343], [1.808, 2.898, 6.063], [3.081, 8.616, 6.922], [2.31, 1.695, 19.887], [2.094, 8.024, 24.088], [5.434, 1.516, 19.297], [5.594, 8.022, 24.084], [4.283, 7.218, 19.212], [0.291, 5.923, 19.938], [7.913, 2.232, 19.681], [3.845, 1.625, 23.65], [2.649, 1.671, 17.19], [3.884, 0.468, 19.925], [4.913, 9.306, 14.493], [3.528, 6.598, 15.089], [3.847, 3.094, 22.26], [7.346, 3.093, 22.269], [3.443, 2.979, 15.556], [2.103, 5.581, 24.033], [2.077, 6.84, 20.128], [0.344, 3.097, 22.272], [7.344, 1.62, 23.655], [0.241, 7.655, 18.568], [5.554, -0.818, 20.455], [9.094, 5.58, 24.04], [3.742, 5.466, 19.96], [0.629, 0.536, 19.873], [9.076, 7.011, 20.253], [0.226, 4.664, 18.374], [1.983, 4.379, 20.364], [2.098, 2.773, 24.08], [7.348, 0.368, 22.069], [5.499, 8.483, 18.298], [3.853, 5.622, 22.074], [0.337, 0.371, 22.074], [1.992, 4.08, 16.418], [5.597, 4.211, 22.557], [0.342, 8.343, 22.275], [7.347, 5.621, 22.078], [10.142, 6.101, 15.444], [3.843, 8.342, 22.268], [9.092, 2.772, 24.088], [9.06, 3.359, 18.525], [1.883, 3.354, 18.308], [3.846, 6.873, 23.661], [2.226, 8.261, 18.711], [0.344, 6.876, 23.668], [9.094, 4.212, 22.564], [0.514, 0.98, 15.823], [5.596, 0.328, 24.02], [7.345, 6.873, 23.664], [3.843, 0.367, 22.069], [9.184, -0.552, 20.125], [7.347, 8.34, 22.27], [5.596, 5.578, 24.034], [8.815, 8.349, 18.746], [0.343, 1.624, 23.658], [7.199, -0.696, 18.298], [5.595, 9.456, 22.551], [0.346, 5.623, 22.083], [9.092, 8.024, 24.092], [2.093, 9.46, 22.557], [5.592, 2.77, 24.081], [7.427, 5.7, 20.027], [6.954, 7.456, 19.242], [8.1, 2.462, 17.048], [9.134, 4.482, 20.445], [2.093, 0.332, 24.025], [9.093, 9.46, 22.558], [7.164, 0.48, 19.923], [2.098, 4.213, 22.558], [4.863, 7.53, 16.619], [9.091, 0.329, 24.031], [3.828, 4.101, 18.468], [5.633, 4.704, 20.404], [9.11, 5.745, 15.033], [5.971, 3.257, 17.97], [5.312, 3.321, 15.95], [9.002, 9.362, 16.282], [8.961, 2.456, 13.996], [0.138, 2.066, 18.704], [1.172, -0.389, 18.066], [2.095, 9.628, 20.424], [8.132, 8.462, 16.051], [3.249, 3.806, 13.829], [7.538, 4.765, 18.304], [9.866, 3.041, 13.316], [8.074, 5.422, 14.672], [8.871, 1.101, 15.633], [4.066, 1.276, 14.647], [1.727, 5.393, 14.163], [3.84, 9.673, 18.396], [3.691, 7.129, 16.198], [7.352, 8.427, 15.022], [5.953, 2.493, 13.593], [0.107, 3.917, 13.799], [2.668, 7.296, 16.993]]}, "notes_on_the_results": {"known_limit": "Where our DFT code holds a lanthanide's 4f shell in the core, it uses pslibrary's PAW files with an added f projector. That projector was set by agreement with VASP, so a repeat in VASP isn't wholly independent. "}, "run_times": ["melt and quench of 2 cells with the learned potential PET-MAD, 64 runs (166 atoms): 3,417 to 6,874 s each on 4 vCPUs (AMD EPYC, Intel Xeon).", "r²SCAN relaxation in our DFT code, 124 runs (166 atoms): 164 to 922 s each on 16 vCPUs (AMD EPYC, Intel Xeon).", "HSE06 single point in our DFT code, 4 runs (166 atoms): 474 to 797 s each on 16 vCPUs (AMD EPYC, Intel Xeon)."]}